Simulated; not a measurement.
{"formula": "RbIrHCl6", "space_group": "Pm", "property": "effective masses", "method": {"name": "r²SCAN+rVV10 without spin–orbit coupling or phonons, as the bare bands' conductivity masses, averaged over each edge's carriers at 300 K", "program": "The DFT code and BoltzTraP2 26.3.1"}, "notes": ["A carrier's mass is the harmonic mean over directions.", "The distance to the next band is the least at one k-point, among the states within 0.1 eV of the edge.", "Spin–orbit coupling on its heavy atoms can change the masses markedly.", "The moments are held in their order, which a real crystal may have lost at 300 K. Another order, even of nearly the same energy, can halve or double a heavy mass.", "The remaining notes are on the crystal's structure and ground state.", "The ground state's two gaps alone don't show whether spin–orbit coupling has inverted the bands.", "Without a U, the gap in r²SCAN+rVV10 of a compound with moments on an open d shell can be several times too narrow.", "The magnetic orders were compared without spin–orbit coupling, which is strong on Ir, and can change which is lowest.", "r²SCAN+rVV10 can choose the wrong magnetic order, or give one to a crystal that really has none."], "caution": "Some of these results are doubtful; see the notes after them.", "structure": {"cell": {"a": 6.043, "b": 6.723, "c": 6.089, "beta": 112.25}, "sites": [["Rb", "1a", 0, 0, 0], ["Ir", "1b", 0.2522, 0.5, 0.7487], ["H", "1b", 0.7212, 0.5, 0.7165], ["Cl", "1b", 0.0051, 0.5, 0.9652], ["Cl", "1b", 0.4994, 0.5, 0.5271], ["Cl", "2c", 0.0145, 0.2551, 0.5058], ["Cl", "2c", 0.4875, 0.2557, 0.9952]], "relaxed_in": "r²SCAN+rVV10", "starting_structure": "a calculated one from the Alexandria database"}, "values": {"electron_mass_mₑ": 4.4, "electron_masses_by_direction_mₑ": {"along [101]": 3.0, "along b": 3.2, "along [10−1]": 34}, "electron_density_of_states_mass_mₑ": 4.5, "effective_density_of_conduction_states_at_300_K_per_cm3": 2.4e+20, "distance_to_the_next_conduction_band_of_its_spin_eV": 2.06, "hole_mass_mₑ": 3.1, "hole_masses_by_direction_mₑ": {"at 5° from [10−1]": 2.0, "at 4° from [101]": 2.9, "along b": 7.5}, "hole_density_of_states_mass_mₑ": 3.9, "effective_density_of_valence_states_at_300_K_per_cm3": 1.9e+20, "distance_to_the_next_valence_band_of_its_spin_eV": 0.02}, "ground_state": {"method": "r²SCAN+rVV10", "program": "dft", "energy_above_hull_meV_per_atom": 47, "magnetic_order": "antiferromagnetic"}, "notes_on_the_results": {"notes": ["The gap of these bands, 0.35 eV, is well under HSE06's, 1.45, so their edges may be other states than the real ones, or have other shapes.", "The magnetic cell is twice as large as the crystal's primitive cell. That folds the bands, so the next band can be the same one, brought from another wavevector.", "The remaining notes are on the crystal's structure and ground state.", "The crystal's relaxation began in space group P1 with 9 atoms in the primitive cell, and ended within 0.03 Å of the higher symmetry of space group Pm."], "on_the_method": {"known_error": "We have no test on magnets or on bands as narrow as its electrons' and holes', whose masses depend strongly on the functional, and whose real carriers often hop as small polarons."}}, "run_times": {"this_property": ["r²SCAN+rVV10 single point with band energies, 5 runs (18 atoms, 192 k-points, spin-polarised): from 43 s (bands at 62 k-points) to 4.2 min (bands at 320 k-points) on 16 vCPUs, summing to 15 min.", "BoltzTraP2, band interpolation and Boltzmann transport (18 atoms, 12 bands, 602 irreducible k-points): 10 s on 4 vCPUs (AMD EPYC).", "Together these used 3.9 vCPU-hours."]}}